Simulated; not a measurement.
{"formula": "Sc2C", "space_group": "P6_3/mmc", "property": "Bader charges", "method": {"name": "r²SCAN, with Bader's analysis of the density", "program": "our DFT code", "known_error": "In our tests on over 100 crystals, our DFT code's and VASP's mean charges of an element differed by 0.01 e in the median, and by about 0.3 e at most, in perchlorates, where our DFT code's match a calculation with all the electrons."}, "notes": ["A Bader charge is not an oxidation state: in a salt it's usually smaller, and in an alloy it also counts how the atoms share the space.", "Our own script averages the atoms' charges, and gives any maximum of the density on a bond between two like atoms of a non-metal or metalloid to those atoms.", "Electrons between the atoms, as in an electride, count as an atom's unless the density has a maximum there."], "caution": "The crystal's structure or ground state is in some doubt; see the notes after the results.", "values": {"mean_charges_e": {"Sc": 1.19, "C": -2.34}, "mean_basin_volumes_Å3": {"Sc": 17.3, "C": 19.0}, "electrons_outside_the_atoms_per_formula_unit": 0.03}, "structure": {"cell": {"a": 3.308, "c": 11.415}, "sites": [["Sc", "4f", "1/3", "2/3", 0.1077], ["C", "2a", 0, 0, 0]], "relaxed_in": "r²SCAN", "starting_structure": "a calculated one from the Alexandria database"}, "ground_state": {"method": "r²SCAN", "program": "our DFT code", "energy_above_hull_meV_per_atom": 46, "magnetic_order": "ferromagnetic", "kind_of_order_is_decided_in_this_method": false}, "notes_on_the_results": {"notes": ["The density has maxima away from the nuclei, whose 0.03 electrons per formula unit belong to no atom.", "The remaining notes are on the crystal's structure and ground state.", "The crystal lies 46 meV per atom above another structure of this formula, one built by analogy with a form of Lu₂C, in space group R-3m.", "The magnetic order is undecided, since the lowest states are too close to rank with confidence. DFT often gives a metal weak moments that the real one lacks, so this one's may not be real."]}, "run_times": {"this_property": ["Our DFT code, r²SCAN single point with Bader charges (6 atoms, 1,125 k-points, spin-polarised): 49 s on 4 vCPUs (AMD EPYC)."]}}